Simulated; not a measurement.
{"formula": "AsOCl", "space_group": "P2_1/c", "property": "relaxed structure and formation energy", "method": {"name": "r²SCAN+rVV10", "program": "dft", "known_error": "On crystals of molecules or chains in our tests, it missed measured formation enthalpies by 0.07 eV per atom and volumes by 3% on average. Its competing phases and elements may have used any of our builds. Put on one zero, their energies agreed within 0.13 meV per atom in nine of ten, but about one magnetic run in fifty ended in another state."}, "notes": ["The hull is built from a list of measured and predicted phases of these elements, in the same method. Most of those were relaxed by a learned potential and then loosely by DFT, which in a few left the potential's cell as it was.", "The formation energy is relative to grey As, O₂ molecules and Cl₂ molecules.", "The gap in r²SCAN+rVV10 is typically 20 to 30% too narrow, by our tests."], "caution": "Some of these results are doubtful; see the notes after them.", "structure": {"cell": {"a": 6.075, "b": 4.478, "c": 10.89, "beta": 118.72}, "sites": [["As", "4e", 0.2102, 0.2019, 0.3085], ["O", "4e", 0.1121, 0.6774, 0.7783], ["Cl", "4e", 0.2739, 0.2391, 0.5293]], "relaxed_in": "r²SCAN+rVV10", "before_relaxation": {"source": "a calculated one, made by putting other elements into a structure from the Materials Project or the Crystallography Open Database and relaxing it with the learned potential PET-OMat", "space_group": "P2_1/c", "cell": {"a": 8.18, "b": 4.615, "c": 11.316, "beta": 128.2}, "sites": [["As", "4e", 0.1707, 0.1391, 0.3029], ["O", "4e", 0.09, 0.7372, 0.7705], ["Cl", "4e", 0.322, 0.1589, 0.5499]]}}, "values": {"formation_energy_eV_per_atom": -1.127, "energy_above_hull_meV_per_atom": 5, "cohesive_energy_eV_per_atom": 3.53, "band_gap_eV": 2.77, "gap_is_direct": false, "least_direct_gap_eV": 2.93, "density_g_per_cm3": 3.23, "volume_Å3_per_atom": 21.65, "magnetic_order": "none", "dimensions_of_bonding": 1, "is_polar": false, "nearest_neighbours_Å": {"As–O": 1.78, "As–Cl": 2.25}, "neighbours": {"As": "2 O at 1.78 and 1.80 Å (90° apart) and 1 Cl at 2.25 Å [AsO₂Cl trigonal pyramid]", "O": "2 As at 1.78 and 1.80 Å (125° apart)", "Cl": "1 As at 2.25 Å"}, "lowest_mixture_of_other_formulas": [{"formula": "As2O3", "space_group": "P2_1/c", "share_of_atoms": 0.556, "formation_energy_eV_per_atom": -1.299, "structure_is_from": "the Materials Project"}, {"formula": "AsCl3", "space_group": "P2_12_12_1", "share_of_atoms": 0.444, "formation_energy_eV_per_atom": -0.905, "structure_is_from": "the Materials Project"}], "energy_above_that_mixture_meV_per_atom": -3}, "notes_on_the_results": {"notes": ["DFT reaches this structure both by itself and after a learned potential has taken the relaxation's first steps. No distortion of lower symmetry was looked for, except any that an order of spins or orbitals brings, so the crystal may be unstable against one.", "The crystal's relaxation moved far from the starting structure.", "Through its 2 O and 1 Cl, As shares corners with 2 As (As–O–As 125°).", "The strongest bonds, judged by their lengths, form chains, and the shortest contact between those is As–Cl at 3.25 Å.", "The crystal lies 5 meV per atom above another structure of this formula, one from Alexandria in space group C2. That structure has a formation energy of −1.133 eV per atom and 21.4 Å³ per atom, and is listed with 6 atoms in its primitive cell. On its own mesh of k-points, that structure's gap is 3.7 eV in r²SCAN+rVV10.", "No moments survive from a start with parallel spins.", "The band gap is indirect, from the zone-boundary point k = (0.5, 0, 0) to Γ. The least direct gap lies at Γ. Here k is in the reciprocal axes of the conventional cell."]}, "run_times": {"relaxation_and_ground_state": ["r²SCAN+rVV10 single point, 2 runs (12 atoms, spin-polarised): 13 s (36 k-points) and 16 s (32 k-points) on 4 vCPUs.", "r²SCAN+rVV10 relaxation, 4 runs (12 atoms): from 4 s (36 k-points, 2 steps) to 10 s (24 k-points, 9 steps) on 16 vCPUs (AMD EPYC), summing to 29 s.", "r²SCAN+rVV10 relaxation (12 atoms, 24 k-points, 6 steps): 21 s on 4 vCPUs (Intel Xeon).", "r²SCAN+rVV10 single point with band energies (12 atoms, 36 k-points, bands at 103 k-points): 7 s on 16 vCPUs (AMD EPYC).", "r²SCAN+rVV10 single point with band energies (12 atoms, 36 k-points, bands at 21 k-points): 9 s on 4 vCPUs (AMD EPYC).", "Together these used 14 vCPU-minutes."]}}